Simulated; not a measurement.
{"formula": "SrC2", "space_group": "C2/m", "property": "Bader charges", "method": {"name": "r²SCAN, with Bader's analysis of the density", "program": "our DFT code", "known_error": "In our tests on over 100 crystals, our DFT code's and VASP's mean charges of an element differed by 0.01 e in the median, and by about 0.3 e at most, in perchlorates, where our DFT code's match a calculation with all the electrons."}, "notes": ["A Bader charge is not an oxidation state: in a salt it's usually smaller, and in an alloy it also counts how the atoms share the space.", "Our own script averages the atoms' charges, and gives any maximum of the density on a bond between two like atoms of a non-metal or metalloid to those atoms.", "The remaining notes are on the crystal's structure and ground state.", "The gap in r²SCAN is typically 20 to 30% too narrow, by our tests."], "values": {"mean_charges_e": {"Sr": 1.59, "C": -0.8}, "mean_basin_volumes_Å3": {"Sr": 18.7, "C": 19.7}}, "structure": {"cell": {"a": 7.624, "b": 4.094, "c": 7.809, "beta": 107.7}, "sites": [["Sr", "4i", 0.2058, 0, 0.2474], ["C", "4i", 0.0757, 0, 0.5606], ["C", "4i", 0.4567, 0, 0.0564]], "relaxed_in": "r²SCAN", "starting_structure": "a calculated one from the Alexandria database"}, "ground_state": {"method": "r²SCAN", "program": "our DFT code", "energy_above_hull_meV_per_atom": 8, "magnetic_order": "none"}, "run_times": {"this_property": ["Our DFT code, r²SCAN single point with Bader charges (6 atoms, 324 k-points): 12 s on 4 vCPUs (Intel Xeon)."]}}